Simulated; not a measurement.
{"subject": "Diffusion of one Cr adatom on monolayer MoTe₂", "series": ["Adatoms on monolayer MoTe₂, in which the adatom changes", "Cr adatoms on free-standing monolayers, in which the monolayer changes"], "substrate": "The cell has Mo₁₆Te₃₂ and one adatom, in 14.16 × 14.16 Å at 60°, and is 19.1 Å high. The sheet is free-standing, with no atom held, and its unstrained r²SCAN+rVV10 lattice constant is 3.540 Å. The clean slab was relaxed in each semilocal method, also from one random shake, which found nothing lower by over 0.02 eV.", "method": {"r²SCAN+rVV10": "Plane-wave PAW in the DFT code, with a cutoff of 510 eV (the middle of a smooth one), 2 × 2 k-points centred on Γ, Gaussian smearing of 0.01 eV extrapolated to zero, and a dipole correction. Spin is collinear, with a free moment. Each site and saddle is converged to 0.03 eV/Å on DFT's own forces, and each saddle's DFT curvature along its path is negative or nearly zero, unless a doubt says otherwise. Forces had an SCF tolerance of 1e-6 eV an atom, which is looser than the default. Each energy had the default, and the program's search for lower electronic states.", "rev-vdW-DF2": "Converged in the same way at its own lattice constant (-0.0%), with a cutoff of 420 eV. Its points began at r²SCAN+rVV10's, and it had no search of its own for other sites or paths.", "PBEsol": "Converged in the same way at its own lattice constant (-1.4%), with a cutoff of 420 eV. Its points began at r²SCAN+rVV10's, and it had no search of its own for other sites or paths.", "HSE06+D3(BJ)": "Single points on r²SCAN+rVV10's structures, at 420 eV, with the search for lower electronic states. D3 has its published weights, under which its coefficients can jump along a path, so the barriers are HSE06's without it. Only each route's highest saddle was repeated.", "search": "The learned potential PET-OMat-S v1.0.0, corrected to this case's 17 r²SCAN+rVV10 points, proposed the structures. From 8 unlike places it found 2 sites and traced 2 paths between sites. Exchange with the surface's atoms isn't covered. Every energy here is DFT's, but which sites a saddle joins, and the stability of each point in other directions, rest on that corrected potential.", "left_out": "The energies have no zero-point or thermal part, and no spin–orbit coupling. The cell is neutral, and the surface has no defects but those named."}, "known_errors": ["Against 87 measured barriers on flat faces, mostly of metals, r²SCAN+rVV10's median error is 26% (0.08 eV), more often too high than too low, which misses our mark of 20%. Between cases that share an adatom or a substrate and differ by over 0.1 eV, it has the right order in 169 of 186 pairs, with a mean error of 47% of the mean difference. The measurements have errors too, and those of different laboratories sometimes differ severalfold. Only 9 of them aren't on metals (Ge(001), Si(001), TiO2(110), graphene), and there the median error is 31% (0.09 eV), or 26% in PBEsol.", "Against 26 measured adsorption energies of metal atoms, nearly all on metals, r²SCAN+rVV10's median error is 26% (0.53 eV; always guessing the measured median gives 15%), and it binds too strongly in 21. That misses our mark of 10%.", "A harder search from other starts, begun on another potential, was made for 10 random cases of this sort. It changed 1 of 8 barriers by over 0.03 eV (+0.03 eV), and 1 more had a value in only one of the searches. Rearranged structures are only met by chance, and it met one over 0.1 eV below the usual search's lowest in none of those cases. In one its lowest site was 0.4 eV (15%) higher.", "In 5 random cases on sheets, a wider cell changed barriers by a mean of 0.01 eV (2% of their mean size) and at most 0.02 eV, and adsorption energies by a mean of 0.03 eV (1% of their mean size) and at most 0.08 eV. In 1 case the larger cell gave no barrier."], "meanings": "An adsorption energy is from the clean slab and the free atom, and is negative where the atom binds. A barrier for hopping is the highest saddle on the lowest route that was found from the adatom's lowest site to a copy of it, less that site's energy. A structure counts as rearranged, and not as a site, if an atom of the slab has left its place, or if the adatom lies over 2 Å below where it would touch the slab from above (by covalent radii).", "doubts": ["Some of these results are doubtful; see the notes after them."], "energies_eV": {"barrier for hopping, in the easiest direction": {"r²SCAN+rVV10": 0.23, "HSE06": 0.18}, "adsorption energy": {"r²SCAN+rVV10": -1.127, "HSE06+D3(BJ)": -1.291}}, "agreement_between_methods": ["The barrier for hopping spans 0.104 eV among these 4 methods, or 46% of their mean size.", "The adsorption energy spans 0.188 eV among these 4 methods, or 16% of their mean size.", "They agree on the sign of each energy that more than one of them gives."], "rates_per_second": {"about": "At 25, 100, 250 and 400 °C, for crossing one copy of that saddle from the site that its barrier counts from, by transition-state theory with no tunnelling or recrossing. Every method takes r²SCAN+rVV10's prefactors, which treat the adatom alone, on a held slab, as a quantum harmonic oscillator. The prefactors haven't been checked against measurements, and an error of 0.1 eV in a barrier changes a rate 49-fold at 25 °C and 5.6-fold at 400 °C.", "hopping, in the easiest direction": {"prefactor": "4.7e12, 4.6e12, 4.6e12, 4.6e12 (from vibrations of 3.5, 3.5 and 3.6 THz at the site, and 2.9 and 3.3 THz across the saddle)", "r²SCAN+rVV10": "6.1e8, 3.6e9, 2.8e10, 8.7e10", "rev-vdW-DF2": "1.2e9, 6.4e9, 4.2e10, 1.2e11", "PBEsol": "7.4e7, 6.8e8, 8.5e9, 3.4e10", "HSE06": "4.2e9, 1.7e10, 8.5e10, 2.1e11", "fastest_over_slowest": "57, 25, 10, 6"}}, "routes_in_r²SCAN+rVV10": {"barrier for hopping, in the easiest direction": "Routes of this height span the whole plane. On the corrected potential one of them has 2 moves, of 2.1 and 2.1 Å, and advances by (1.8, 3.1) Å."}, "sites_and_saddles_in_r²SCAN+rVV10": {"lowest site": {"place": "the site above Mo", "nearest_neighbours_A": "3 Te at 2.75", "height_over_the_clean_slab's_outermost_atom_A": 1.78, "most_displaced_atom_of_the_slab": "Te, by 0.07 Å", "adatom's_Bader_charge_e": 0.49, "adatom's_Hirshfeld_moment_muB": 4.81, "cell's_moment_muB": 6.0, "highest_filled_and_lowest_empty_level_at_the_sampled_k_points_from_the_vacuum_eV": {"r²SCAN+rVV10": [-4.09, -3.69], "HSE06+D3(BJ)": [-3.95, -3.32]}, "atoms_around_the_adatom_A": "Cr 0.00 0.00 0.00; Te 0.00 -2.11 -1.76; Te 1.82 1.05 -1.76; Te -1.82 1.05 -1.76; Mo 0.00 0.00 -3.53; Te 3.56 -2.05 -1.77; Te -3.56 -2.05 -1.77; Te 0.00 4.11 -1.77"}, "saddle of the hop": {"energy_over_the_lowest_site_eV": 0.23, "place": "0.9 Å from a hexagon's centre", "nearest_neighbours_A": "2 Te at 2.81", "height_over_the_clean_slab's_outermost_atom_A": 2.16, "most_displaced_atom_of_the_slab": "Te, by 0.04 Å", "adatom's_Bader_charge_e": 0.38, "adatom's_Hirshfeld_moment_muB": 5.1, "cell's_moment_muB": 6.0, "highest_filled_and_lowest_empty_level_at_the_sampled_k_points_from_the_vacuum_eV": {"r²SCAN+rVV10": [-4.12, -3.65], "HSE06+D3(BJ)": [-3.95, -3.34]}, "adatom's_rough_share_of_the_motion_along_the_path": 0.96, "atoms_around_the_adatom_A": "Cr 0.00 0.00 0.00; Te -1.81 -0.07 -2.16; Te 1.80 -0.07 -2.16; Te 0.00 2.98 -2.14; Te 0.00 -3.14 -2.13; Mo 0.00 -1.10 -3.93"}, "other site 1": {"energy_over_the_lowest_site_eV": 0.122, "place": "a hexagon's centre", "nearest_neighbours_A": "3 Te at 2.86", "height_over_the_clean_slab's_outermost_atom_A": 1.99, "most_displaced_atom_of_the_slab": "Te, by 0.03 Å", "adatom's_Bader_charge_e": 0.44, "adatom's_Hirshfeld_moment_muB": 4.96, "cell's_moment_muB": 6.0, "highest_filled_and_lowest_empty_level_at_the_sampled_k_points_from_the_vacuum_eV": {"r²SCAN+rVV10": [-4.1, -3.61]}, "atoms_around_the_adatom_A": "Cr 0.00 0.00 0.00; Te -1.79 -1.03 -1.97; Te 0.00 2.07 -1.97; Te 1.79 -1.03 -1.97; Mo -1.77 1.02 -3.77; Mo 0.00 -2.04 -3.77; Mo 1.77 1.02 -3.77"}}, "clean_surface": {"band_edges_on_a_Γ_centred_3x3_mesh_from_the_vacuum_eV": {"r²SCAN+rVV10": [-5.07, -3.9], "HSE06+D3(BJ)": [-5.21, -3.7]}, "the_same_at_the_k_points_of_the_adatom's_runs,_which_can_miss_the_edges": {"r²SCAN+rVV10": [-5.17, -3.78], "HSE06+D3(BJ)": [-5.31, -3.57]}}, "free_atom": {"moment_muB": {"r²SCAN+rVV10": 6.0, "rev-vdW-DF2": 6.0, "PBEsol": 6.0, "HSE06+D3(BJ)": 6.0}}, "notes_on_the_results": {"doubts": ["For the lowest site, the program warned in r²SCAN+rVV10 of reoriented spins."]}, "run_times": ["r²SCAN+rVV10 scan of a sheet's lattice constant in the DFT code (3 atoms): 17 s on 8 vCPUs (AMD EPYC).", "r²SCAN+rVV10 relaxation of a clean slab (48 atoms): 219 s on 16 vCPUs (AMD EPYC).", "search for sites and paths on the learned potential PET-OMat-S v1.0.0 (49 atoms): 36 s on 8 vCPUs (AMD EPYC).", "r²SCAN+rVV10 single points that steer the search in the DFT code, 4 runs (49 atoms): 13 to 23 s each on one H100.", "search for sites and paths on the learned potential PET-OMat-S v1.0.0, corrected to the DFT points so far, 2 runs (49 atoms): 72 to 96 s each on 8 vCPUs (Intel Xeon).", "r²SCAN+rVV10 points that settle a minimum, and its search for lower states, in the DFT code, 2 runs (49 atoms): 36 to 43 s each on one H100.", "r²SCAN+rVV10 points that settle a saddle, and its search for lower states, in the DFT code (49 atoms): 46 s on one H100.", "r²SCAN+rVV10 single point of a clean slab, with the search for lower states, in the DFT code (48 atoms): 861 s on 16 vCPUs (Intel Xeon).", "r²SCAN+rVV10 states of a free atom in the DFT code (1 atoms): 31 s on 8 vCPUs (AMD EPYC).", "r²SCAN+rVV10 single point of a clean slab, for its band edges, in the DFT code (48 atoms): 10 s on 32 vCPUs (Intel Xeon).", "r²SCAN+rVV10 single points for the adatom's vibrations in the DFT code, 2 runs (49 atoms): 24 to 42 s each on one H100.", "rev-vdW-DF2 scan of a sheet's lattice constant in the DFT code (3 atoms): 22 s on 8 vCPUs (AMD EPYC).", "rev-vdW-DF2 relaxation of a clean slab, 2 runs (48 atoms): 20 to 241 s each on 16 vCPUs (Intel Xeon 6975P-C, Intel Xeon Platinum 8488C).", "rev-vdW-DF2 single point of a clean slab, with the search for lower states, in the DFT code (48 atoms): 79 s on 16 vCPUs (AMD EPYC).", "rev-vdW-DF2 states of a free atom in the DFT code (1 atoms): 19 s on 8 vCPUs (AMD EPYC).", "rev-vdW-DF2 points that settle a minimum, and its search for lower states, in the DFT code, 2 runs (49 atoms): 25 to 36 s each on one H100.", "rev-vdW-DF2 points that settle a saddle, and its search for lower states, in the DFT code (49 atoms): 25 s on one H100.", "PBEsol scan of a sheet's lattice constant in the DFT code (3 atoms): 17 s on 8 vCPUs (AMD EPYC).", "PBEsol relaxation of a clean slab, 2 runs (48 atoms): 15 to 191 s each on 16 vCPUs (AMD EPYC, Intel Xeon).", "PBEsol single point of a clean slab, with the search for lower states, in the DFT code (48 atoms): 82 s on 16 vCPUs (Intel Xeon).", "PBEsol states of a free atom in the DFT code (1 atoms): 10 s on 8 vCPUs (AMD EPYC).", "PBEsol points that settle a minimum, and its search for lower states, in the DFT code, 2 runs (49 atoms): 27 to 31 s each on one H100.", "PBEsol points that settle a saddle, and its search for lower states, in the DFT code (49 atoms): 36 s on one H100.", "HSE06+D3(BJ) single point of a clean slab, with the search for lower states, in the DFT code (48 atoms): 46 s on one H100.", "HSE06+D3(BJ) states of a free atom in the DFT code (1 atoms): 38 s on 8 vCPUs (AMD EPYC 9755).", "HSE06+D3(BJ) single point of a clean slab, for its band edges, in the DFT code (48 atoms): 9 s on one H100.", "HSE06+D3(BJ) single points, with the search for lower states, in the DFT code (49 atoms): 136 s on one H100."]}